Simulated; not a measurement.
{"formula": "InS", "space_group": "R-3m", "property": "shifts of the vibrations at Γ with pressure", "method": {"name": "harmonic modes at Γ, from force constants by displacements in r²SCAN+rVV10, in cells with 2% less and more volume, with the shape and atoms relaxed", "program": "The DFT code, with our own scripts for the modes and their slopes", "known_error": "In our tests on 14 insulators without moments, half of 62 measured slopes, all under 10 cm⁻¹ per GPa, were met within 0.4, and nine in ten within 1.1."}, "notes": ["A Grüneisen parameter is −d ln ν/d ln V, and a slope is that times the frequency over the bulk modulus, both at zero pressure and 0 K.", "Under 50 cm⁻¹ neither a Grüneisen parameter nor a slope counts as a value, since a small error in the forces can change them much.", "In our tests, two codes' Grüneisen parameters differed by up to 0.15 for lines above 170 cm⁻¹, and mostly by up to 0.4 for those from 90 to 150, and none under 90 was compared. For a line near 90 cm⁻¹ that pressure softens fast, they were −5.9 and −4.4.", "Polar modes are taken at their transverse frequencies.", "The remaining notes are on the crystal's structure and ground state.", "The gap in r²SCAN+rVV10 is typically 20 to 30% too narrow, by our tests."], "structure": {"cell": {"a": 3.875, "c": 24.407}, "sites": [["In", "6c", 0, 0, 0.0572], ["S", "6c", 0, 0, 0.2284]], "relaxed_in": "r²SCAN+rVV10", "starting_structure": "a guess, made by putting other elements into another crystal's structure, and relaxing or resizing it with learned potentials"}, "values": {"highest_mode_slope_cm-1_per_GPa": 6.9, "highest_mode_gruneisen_parameter": 0.67, "least_gruneisen_parameter_of_modes_from_50_cm-1": 0.3, "modes": [{"frequency_cm-1": 48, "symmetry": "Eg", "allowed_in": "Raman", "gruneisen_parameter": null, "slope_cm-1_per_GPa": null, "kinetic_energy_and_motion": "In 82%, S 18%"}, {"frequency_cm-1": 144, "symmetry": "A1g", "allowed_in": "Raman", "gruneisen_parameter": 1.4, "slope_cm-1_per_GPa": 7.2, "kinetic_energy_and_motion": "In 70%, S 30%"}, {"frequency_cm-1": 255, "symmetry": "Eu", "allowed_in": "infrared", "gruneisen_parameter": 0.57, "slope_cm-1_per_GPa": 5.0, "kinetic_energy_and_motion": "S 78%, In 22%; stretches In–S"}, {"frequency_cm-1": 256, "symmetry": "Eg", "allowed_in": "Raman", "gruneisen_parameter": 0.66, "slope_cm-1_per_GPa": 5.8, "kinetic_energy_and_motion": "S 82%, In 18%; stretches In–S"}, {"frequency_cm-1": 264, "symmetry": "A2u", "allowed_in": "infrared", "gruneisen_parameter": 0.3, "slope_cm-1_per_GPa": 2.7, "kinetic_energy_and_motion": "S 78%, In 22%"}, {"frequency_cm-1": 296, "symmetry": "A1g", "allowed_in": "Raman", "gruneisen_parameter": 0.67, "slope_cm-1_per_GPa": 6.9, "kinetic_energy_and_motion": "S 70%, In 30%"}], "bulk_modulus_GPa": 29, "percent_change_of_axes_for_1_percent_of_volume": {"a": 0.18, "c": 0.63}}, "ground_state": {"method": "r²SCAN+rVV10", "program": "dft", "energy_above_hull_meV_per_atom": 18, "magnetic_order": "none"}, "notes_on_the_results": {"notes": ["A separate calculation of its harmonic spectrum, by frozen waves, found no imaginary mode at its own wavevectors.", "The remaining notes are on the crystal's structure and ground state.", "The crystal lies 18 meV per atom above another structure of this formula, a measured one (COD 1540925) in space group Pnnm."]}, "run_times": {"this_property": ["r²SCAN+rVV10 relaxation in a fixed cell, 7 runs (4 atoms, 432 k-points): from 6 s (1 step) to 14 s (4 steps) on 4 vCPUs (AMD EPYC), summing to 70 s.", "r²SCAN+rVV10 finite-difference Γ-point phonons with their ground state, 4 runs (4 atoms): from 11 s (256 k-points) to 44 s (968 k-points) on 16 vCPUs, summing to 89 s.", "Together these used 28 vCPU-minutes."]}}